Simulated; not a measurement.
{"material": "amorphous SiO₂/largely crystalline HfO₂ with an oxide layer of 50% Ba and 50% Bi", "family": "dipole layers between amorphous silica and largely crystalline hafnia", "design": {"dopant": "Ba", "codopant": "Bi", "share": 50}, "added_cations_1e14_per_cm2": {"Ba": 3.63, "Bi": 3.63}, "method": "Learned potentials made this structure. NEP89 quenched the two films, and PET-MAD relaxed them, and then, with every mass set to 25 u, melted the middle of the stack at 5000 K, held it at 3200 K for 4.5 ps, cooled it to 1400 K in 9 ps and then to 100 K, and relaxed it. r²SCAN at 500 eV (PAW, Γ point, dipole correction) then relaxed it for up to 12 steps, towards 0.12 eV/Å. Atoms tagged 0 stayed where the potentials put them, and those tagged 2 moved as one body. The undoped stacks' and crystalline oxides' values were calculated beforehand in the DFT code, with the same PAW files. A threshold shift is the vacuum step of a blank, which is the same stack with a layer of HfO₂, less this stack's.", "check_against_measurements": "This method missed its check: for six elements, differences between mean shifts were 0.32 V off, where 0.25 was allowed and predicting no change gives 0.44. That supports a large change's direction, and not its size. The other quantities are unchecked. No measured shift was compared for Ba. No measured shift was compared for Bi.", "limits": "There is no silicon channel, gate metal or fixed charge, and the layer was put at the interface by hand. The potentials have no explicit long-range electrostatics. PET-MAD's energies favour large dipoles more than r²SCAN's do, so it probably exaggerates differences between layers. The slab's free faces can set its gap. The melt's height is fixed by an assumed volume for each oxide, which the added thickness mostly repeats.", "note": "This is one small glass. Its step scatters from glass to glass by 0.6 to 1.2 V, depending on the layer, so only the mean of many is a prediction. A state's shares are as the DFT code divides it among the atoms, and another division would give other shares.", "zero_of_the_shifts": "The blank only adds HfO₂ to HfO₂, which should shift nothing, yet its vacuum step lies 0.26 ± 0.05 V from that of the stack with no layer, for an unknown cause. So the zero of these shifts is unsure by about that much, and those from the blank were mostly more negative than the measured ones.", "threshold_shift_of_all_cells_V": {"mean": -1.156, "standard_error": 0.077, "cells": 127, "mean_from_the_stack_with_no_layer": -0.893}, "r2SCAN": {"vacuum_step_hafnia_less_silica_eV": -0.105, "slab_gap_eV": 3.331, "highest_filled_state_shares": {"Si": 0.0, "O": 0.8, "Hf": 0.02, "Bi": 0.16, "Ba": 0.01}, "lowest_empty_state_shares": {"Si": 0.01, "O": 0.44, "Hf": 0.08, "Bi": 0.43, "Ba": 0.05}, "threshold_shift_V": -1.288, "largest_force_left_eV_per_angstrom": 0.096, "dopants": {"Ba": {"effective_coordination_number": 5.17, "oxygen_bond_angstrom": 2.698, "share_of_its_oxygens_on_Si": 0.39, "share_of_its_oxygens_on_Hf": 0.56}, "Bi": {"effective_coordination_number": 3.89, "oxygen_bond_angstrom": 2.219, "share_of_its_oxygens_on_Si": 0.07, "share_of_its_oxygens_on_Hf": 0.8}}, "Si_O_Si_bridges": 46, "oxygens_on_one_Si": 4, "O_O_bonds": 0}, "structure_from_the_learned_potentials": {"cell_angstrom": [10.5, 10.5, 29.0], "elements": "Si O O O O O O O O O Si Si O Si O O O O O Si O O Si Si Si O O Si O O O O O Si Si Si Si O O O Si O Si O O Si O Si O O O O O O O Si Si O O Si O Si Si O O Si O O O O O Si Hf Hf O Hf Hf O O O Hf O Hf O O O O O O O O O O O Hf Hf O O O O O O O O O O O Hf O O O Hf O Hf Hf O Hf O O Hf O Hf Hf O O Hf O O Hf O O Hf Hf O Hf O O O Hf O Hf O O Hf O Bi O O O Bi O Bi Ba O O O O Ba Bi Ba O Ba", "tags": "010010000000111110100001100110100011110101010110101010110010011000011110111212122212222222211122112221121221121212111212122211122111212111121221111111111111111111", "positions_angstrom": [[1.001, 0.464, 6.06], [0.709, 9.034, 9.804], [0.733, 9.462, 5.434], [10.414, 1.648, 5.719], [2.686, 8.418, 11.389], [9.079, 9.995, 8.398], [3.467, 5.588, 7.273], [7.79, 6.24, 5.072], [2.524, 7.428, 5.447], [0.857, 7.606, 7.385], [3.625, 1.691, 6.524], [9.263, 5.832, 5.655], [9.764, 2.264, 12.301], [4.025, 9.299, 11.263], [5.308, 2.275, 12.593], [7.206, 6.614, 11.523], [10.149, 0.737, 15.966], [1.061, 4.887, 7.622], [0.637, 9.801, 12.497], [0.24, 6.236, 8.015], [2.949, 3.075, 7.011], [9.174, 3.035, 7.752], [0.988, 7.881, 5.783], [7.755, 5.078, 11.322], [1.926, 3.695, 10.691], [4.939, 6.402, 5.124], [7.831, 2.153, 5.694], [9.829, 2.214, 10.728], [0.086, 6.222, 9.6], [4.55, 7.909, 7.204], [4.808, 1.692, 10.078], [6.599, 3.22, 7.752], [0.977, 0.293, 7.666], [2.572, 4.368, 7.885], [6.269, 3.184, 13.59], [0.09, 10.281, 8.953], [0.176, 5.914, 11.178], [7.411, 8.998, 10.268], [10.41, 6.859, 5.063], [5.287, 8.381, 11.794], [3.802, 6.824, 6.239], [8.356, 2.394, 9.986], [9.294, 2.764, 6.128], [7.622, 4.71, 9.712], [5.089, 1.95, 5.856], [6.424, 7.792, 10.774], [2.863, 4.166, 9.454], [7.906, 3.385, 8.729], [0.494, 3.246, 10.143], [3.947, 0.714, 7.758], [2.512, 2.273, 14.982], [9.305, 6.053, 7.279], [10.439, 0.846, 10.119], [6.349, 5.993, 7.234], [1.536, 5.039, 11.574], [4.197, 1.756, 11.594], [7.565, 9.588, 8.728], [6.233, 4.165, 5.298], [0.379, 7.335, 11.877], [6.339, 5.727, 5.628], [6.504, 0.295, 8.502], [4.948, 0.494, 8.985], [1.047, 8.756, 11.395], [2.498, 0.951, 5.612], [7.126, 8.416, 7.709], [6.422, 2.822, 6.165], [9.533, 4.225, 5.403], [9.346, 5.16, 11.703], [5.658, 7.132, 9.514], [2.858, 2.713, 11.586], [4.429, 9.647, 9.729], [5.906, 7.376, 7.94], [8.732, 3.03, 19.788], [9.01, 8.579, 19.818], [8.715, 4.242, 18.163], [8.868, 7.218, 23.509], [5.278, 8.544, 19.815], [1.864, 8.472, 21.924], [3.589, 9.737, 20.179], [1.868, 0.498, 22.119], [3.617, 9.885, 22.408], [5.367, 8.473, 21.926], [7.1, 5.528, 18.123], [0.12, 6.068, 23.932], [3.617, 3.262, 23.879], [8.867, 5.746, 22.123], [0.117, 8.508, 23.881], [5.366, 3.222, 21.923], [7.113, 3.26, 23.878], [7.117, 8.511, 23.884], [3.618, 0.822, 23.933], [5.747, 6.789, 18.948], [3.727, 4.431, 20.249], [3.606, 9.9, 16.189], [3.618, 4.633, 22.408], [0.117, 9.883, 22.411], [1.784, 6.496, 18.447], [8.557, 6.824, 18.8], [0.118, 3.26, 23.877], [7.116, 0.821, 23.937], [1.868, 3.223, 21.923], [1.837, 9.433, 18.169], [10.454, 4.346, 20.185], [3.618, 6.071, 23.935], [3.576, 8.074, 14.249], [8.866, 8.473, 21.926], [5.369, 0.497, 22.119], [0.223, 0.279, 17.782], [7.171, 6.507, 16.423], [5.366, 5.747, 22.12], [3.819, 0.218, 12.032], [7.117, 9.883, 22.413], [3.92, 1.808, 19.571], [1.869, 7.218, 23.506], [5.459, 3.091, 19.797], [7.036, 1.958, 19.397], [3.75, 3.264, 15.974], [8.866, 0.496, 22.124], [2.368, 5.1, 14.957], [5.368, 1.968, 23.506], [7.147, 9.332, 20.277], [8.867, 1.969, 23.508], [5.367, 7.218, 23.509], [7.116, 6.072, 23.933], [4.638, 1.78, 16.978], [3.601, 0.293, 18.076], [5.307, 9.555, 18.079], [0.118, 0.821, 23.933], [1.868, 1.97, 23.506], [3.592, 7.245, 20.034], [0.09, 7.232, 20.094], [1.842, 8.267, 19.797], [7.116, 4.634, 22.408], [0.128, 9.748, 20.253], [0.118, 4.634, 22.407], [7.335, 2.309, 14.379], [7.098, 4.446, 20.285], [0.063, 5.632, 16.711], [10.298, 5.728, 18.724], [1.87, 5.748, 22.116], [1.834, 6.474, 16.257], [3.613, 8.512, 23.878], [8.866, 3.222, 21.924], [3.866, 5.775, 18.663], [3.835, 6.776, 16.855], [2.16, 9.689, 14.598], [2.792, 4.188, 17.619], [1.907, 1.446, 17.784], [9.154, 9.322, 17.9], [8.763, 7.959, 16.124], [5.186, 3.964, 14.549], [5.047, 8.333, 15.93], [0.262, 3.264, 14.92], [7.469, 9.366, 15.335], [9.862, 1.681, 18.897], [1.028, 8.133, 15.519], [6.937, 4.243, 12.444], [8.865, 0.23, 13.495], [2.063, 2.952, 19.408], [3.789, 5.87, 13.054], [5.435, 4.318, 18.124], [7.173, 1.022, 16.88]]}, "structure_after_r2SCAN": {"cell_angstrom": [10.5, 10.5, 29.0], "elements": "Si O O O O O O O O O Si Si O Si O O O O O Si O O Si Si Si O O Si O O O O O Si Si Si Si O O O Si O Si O O Si O Si O O O O O O O Si Si O O Si O Si Si O O Si O O O O O Si Hf Hf O Hf Hf O O O Hf O Hf O O O O O O O O O O O Hf Hf O O O O O O O O O O O Hf O O O Hf O Hf Hf O Hf O O Hf O Hf Hf O O Hf O O Hf O O Hf Hf O Hf O O O Hf O Hf O O Hf O Bi O O O Bi O Bi Ba O O O O Ba Bi Ba O Ba", "tags": "010010000000111110100001100110100011110101010110101010110010011000011110111212122212222222211122112221121221121212111212122211122111212111121221111111111111111111", "positions_angstrom": [[1.001, 0.464, 6.06], [0.698, 9.022, 9.746], [0.733, 9.462, 5.434], [10.414, 1.648, 5.719], [2.702, 8.401, 11.25], [9.079, 9.995, 8.398], [3.467, 5.588, 7.273], [7.79, 6.24, 5.072], [2.524, 7.428, 5.447], [0.857, 7.606, 7.385], [3.625, 1.691, 6.524], [9.263, 5.832, 5.655], [9.878, 2.41, 12.22], [4.028, 9.314, 11.284], [5.312, 2.277, 12.556], [7.278, 6.676, 11.487], [10.174, 1.01, 15.648], [1.061, 4.887, 7.622], [0.664, 9.87, 12.347], [0.24, 6.236, 8.015], [2.949, 3.075, 7.011], [9.174, 3.035, 7.752], [0.988, 7.881, 5.783], [7.786, 5.136, 11.238], [1.935, 3.713, 10.66], [4.939, 6.402, 5.124], [7.831, 2.153, 5.694], [9.881, 2.274, 10.656], [0.078, 6.248, 9.593], [4.55, 7.909, 7.204], [4.813, 1.721, 10.047], [6.599, 3.22, 7.752], [0.977, 0.293, 7.666], [2.572, 4.368, 7.885], [6.243, 3.312, 13.453], [0.084, 10.286, 8.944], [0.194, 5.938, 11.166], [7.434, 9.032, 10.267], [10.41, 6.859, 5.063], [5.325, 8.418, 11.785], [3.802, 6.824, 6.239], [8.363, 2.416, 9.988], [9.294, 2.764, 6.128], [7.684, 4.76, 9.633], [5.089, 1.95, 5.856], [6.451, 7.831, 10.761], [2.898, 4.2, 9.446], [7.906, 3.385, 8.729], [0.534, 3.271, 10.014], [3.947, 0.714, 7.758], [2.474, 2.556, 14.703], [9.305, 6.053, 7.279], [10.435, 0.871, 10.092], [6.349, 5.993, 7.234], [1.533, 5.044, 11.54], [4.19, 1.784, 11.559], [7.565, 9.588, 8.728], [6.233, 4.165, 5.298], [0.406, 7.357, 11.861], [6.339, 5.727, 5.628], [6.504, 0.295, 8.502], [4.952, 0.5, 8.989], [1.074, 8.757, 11.324], [2.498, 0.951, 5.612], [7.126, 8.416, 7.709], [6.422, 2.822, 6.165], [9.533, 4.225, 5.403], [9.36, 5.19, 11.68], [5.677, 7.142, 9.517], [2.842, 2.71, 11.536], [4.465, 9.658, 9.748], [5.906, 7.376, 7.94], [8.67, 3.482, 19.463], [8.961, 9.013, 19.483], [8.67, 4.69, 17.846], [8.826, 7.705, 23.164], [5.247, 8.992, 19.479], [1.822, 8.959, 21.58], [3.546, 10.195, 19.824], [1.826, 0.984, 21.774], [3.575, 10.371, 22.064], [5.325, 8.959, 21.582], [7.043, 5.945, 17.776], [0.078, 6.555, 23.588], [3.575, 3.748, 23.535], [8.825, 6.232, 21.778], [0.075, 8.995, 23.536], [5.324, 3.708, 21.578], [7.071, 3.747, 23.534], [7.074, 8.997, 23.539], [3.576, 1.308, 23.588], [5.714, 7.257, 18.565], [3.686, 4.899, 19.912], [3.582, 10.305, 15.886], [3.575, 5.12, 22.063], [0.075, 10.37, 22.066], [1.738, 6.925, 18.12], [8.521, 7.294, 18.375], [0.076, 3.746, 23.533], [7.074, 1.308, 23.593], [1.826, 3.71, 21.578], [1.797, 9.844, 17.823], [10.401, 4.8, 19.858], [3.576, 6.557, 23.591], [3.539, 8.521, 13.881], [8.824, 8.959, 21.582], [5.327, 0.983, 21.774], [0.185, 0.682, 17.515], [7.149, 6.805, 16.017], [5.324, 6.234, 21.775], [3.792, 0.254, 11.991], [7.075, 10.37, 22.068], [3.871, 2.268, 19.256], [1.827, 7.704, 23.162], [5.406, 3.551, 19.476], [6.978, 2.405, 19.129], [3.661, 3.602, 15.69], [8.824, 0.983, 21.779], [2.397, 5.373, 14.694], [5.326, 2.455, 23.162], [7.107, 9.784, 19.927], [8.825, 2.455, 23.163], [5.325, 7.705, 23.164], [7.074, 6.558, 23.588], [4.616, 2.176, 16.706], [3.553, 0.715, 17.778], [5.275, 10.005, 17.754], [0.076, 1.307, 23.589], [1.826, 2.456, 23.162], [3.56, 7.704, 19.686], [0.035, 7.677, 19.752], [1.798, 8.702, 19.466], [7.074, 5.12, 22.063], [0.081, 10.213, 19.867], [0.076, 5.12, 22.063], [7.352, 2.524, 14.263], [7.052, 4.923, 19.929], [0.041, 5.928, 16.394], [10.251, 6.154, 18.397], [1.828, 6.234, 21.772], [1.793, 6.774, 15.954], [3.571, 8.998, 23.534], [8.824, 3.709, 21.58], [3.836, 6.228, 18.331], [3.793, 7.162, 16.484], [2.057, 10.088, 14.37], [2.738, 4.614, 17.313], [1.85, 1.883, 17.484], [9.085, 9.766, 17.581], [8.737, 8.272, 15.884], [5.159, 4.187, 14.304], [4.979, 8.745, 15.581], [0.185, 3.529, 14.701], [7.438, 9.655, 15.074], [9.735, 2.128, 18.502], [1.008, 8.42, 15.207], [6.888, 4.276, 12.243], [8.836, 0.4, 13.324], [2.029, 3.404, 19.094], [3.841, 6.139, 12.904], [5.38, 4.756, 17.79], [7.141, 1.298, 16.711]]}, "run_times": ["melt and quench of 2 cells with the learned potential PET-MAD, 64 runs (162 atoms): 2,281 to 5,493 s each on 4 vCPUs (AMD EPYC, Intel Xeon).", "r²SCAN relaxation, 128 runs (162 atoms): 98 to 1,058 s each on 16 vCPUs (AMD EPYC, Intel Xeon).", "HSE06 single point, 4 runs (162 atoms): 398 to 1,083 s each on 16 vCPUs (AMD EPYC, Intel Xeon)."]}